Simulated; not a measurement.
{"formula": "Bi2GeS4", "space_group": "R-3m", "property": "point defect", "of": {"defect": "S vacancy", "site": ["S", "6c", 0, 0, 0.1294]}, "method": {"name": "HSE06 supercell at one k-point, with the atoms held where r²SCAN+rVV10 left them after a search in PBEsol, and corrected for its size", "program": "VASP 6.6.1, with our DFT code for the band gap and the permittivities, and pydefect 0.10.1 for the correction", "known_error": "Seven anion vacancies' levels were 0.5 eV from measured ones on average."}, "notes": ["The remaining notes are on the crystal's structure and ground state.", "The ground state's two gaps alone don't show whether spin–orbit coupling has inverted the bands.", "Without spin–orbit coupling, the gap in r²SCAN+rVV10 of a compound of Pb, Bi or Po can be far wider than the real one, as it is in PbTe and Bi₂Te₃.", "With spin–orbit coupling a gap in r²SCAN+rVV10 is usually too narrow, unless the bands are inverted, so it needn't be nearer the real one than the gap without."], "caution": "Some of these results are doubtful; see the notes after them.", "structure": {"cell": {"a": 3.959, "c": 37.547}, "sites": [["Bi", "6c", 0, 0, 0.4238], ["Ge", "3a", 0, 0, 0], ["S", "6c", 0, 0, 0.1294], ["S", "6c", 0, 0, 0.2936]], "relaxed_in": "r²SCAN+rVV10", "starting_structure": "a calculated one, made by putting other elements into a structure from the Materials Project or the Crystallography Open Database and relaxing it with the learned potential PET-OMat"}, "values": {"host_band_gap_eV": 1.23, "stable_charges": [2, 0], "further_charges_may_be_stable": true, "transition_levels": [{"charges": "+2/0", "above_valence_band_eV": 1.2, "below_conduction_band_eV": 0.02}]}, "ground_state": {"method": "r²SCAN+rVV10", "program": "our DFT code", "energy_above_hull_meV_per_atom": 68, "magnetic_order": "none"}, "notes_on_the_results": {"notes": ["By its imaginary polar vibration the perfect crystal would distort at 0 K, and these numbers are for the undistorted form.", "Charges from +2 to 0 were calculated, in a supercell of 49 atoms whose images lie 10.5 Å apart. There, at one mean-value k-point, away from Γ, VASP relaxed eight defect structures with PBEsol, and then, with r²SCAN+rVV10, the best at each charge that the defect held. A relaxation stops, often at its first step in the second functional, once it is predicted to gain under 4 meV more in the first or 8 meV in the second, and that gain is counted. One that runs out of steps may have up to 50 meV left. The size correction (after Kumagai and Oba) uses a static permittivity taken as 14 to over 200 by axis. In our DFT code's perturbation theory with r²SCAN a polar vibration is imaginary, at 58i cm⁻¹, so the crystal has no static permittivity of its own, and that vibration is taken as real and very soft. Of two sites it is on the one that is lowest at a charge of +2, by 0.23 eV in PBEsol. Its other charges were started only there, and on another site its levels may differ.", "VASP then ran HSE06 on three of the defect's structures and on the perfect cell, with the atoms held. Those are the states that were stable in r²SCAN or might become so, and the hybrid hasn't tested any other charge. The valence-band top is the perfect cell's highest level, moved by r²SCAN's step from its k-point to the true top, and the gap of 1.2 eV is HSE06's by our DFT code. These values leave out spin–orbit coupling, which narrows the ground state's gap by 0.45 eV.", "As the Fermi level rises through the gap, the defect's charge goes from +2 to 0. (+2/0) lies 1.20 eV above the valence-band top and 0.02 eV below the conduction-band bottom. It takes more than one electron at once, but there the charge +1 lies 0.02 eV higher by a hydrogen-like estimate, so near that a negative U isn't shown. No negative state was found to be stable in the gap.", "Counting from the valence-band top, the study from r²SCAN+rVV10's energies, in the same gap, has (+2/0) at 1.08 eV.", "At a charge of +2, its 3 nearest Bi (at first 2.71 Å away) move about 0.05 Å outwards. At a charge of 0, its 3 nearest Bi (at first 2.71 Å away) move about 0.1 Å inwards.", "No run was made at a negative charge, since the search stops where PBEsol shows no level of the defect's own for more electrons, so such a state isn't ruled out.", "The remaining notes are on the crystal's structure and ground state.", "Another structure of this formula, one built by analogy with a form of PbBi₂S₄, in space group Pnma, lies 9 meV per atom below the crystal."]}, "run_times": {"this_property": ["Our DFT code, r²SCAN single point, 2 runs (7 atoms): 4 s (256 k-points) and 6 s (64 k-points) on 4 vCPUs.", "Our DFT code, r²SCAN single point with band energies, 4 runs (7 atoms): from 4 s (64 k-points, bands at 11 k-points) to 10 s (64 k-points, bands at 14 k-points) on 4 vCPUs (Intel Xeon), summing to 29 s.", "Our DFT code, HSE06 single point with band energies (7 atoms, 100 k-points, bands at 3 k-points): 53 s on 16 vCPUs (AMD EPYC).", "Our DFT code, r²SCAN DFPT Γ-point phonons, permittivity and Born charges with their ground state (7 atoms, 128 k-points, 1,024-point k-mesh for the density and further k-points of its own for the field's response): 6 s on one H100 GPU.", "pydefect, finite-size charge corrections, 9 runs: 3 to 9 s each on 4 vCPUs, summing to 36 s.", "Its runs, timed or not, include those on the perfect crystal, and the semilocal search for the defect's structures."]}}